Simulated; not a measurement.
{"material": "amorphous SiO₂/largely crystalline HfO₂ with an oxide layer of 50% Sm and 50% V", "family": "dipole layers between amorphous silica and largely crystalline hafnia", "design": {"dopant": "Sm", "codopant": "V", "share": 50}, "added_cations_1e14_per_cm2": {"Sm": 3.63, "V": 3.63}, "method": "Learned potentials made this structure. NEP89 quenched the two films, and PET-MAD relaxed them, and then, with every mass set to 25 u, melted the middle of the stack at 5000 K, held it at 3200 K for 4.5 ps, cooled it to 1400 K in 9 ps and then to 100 K, and relaxed it. r²SCAN in our DFT code at 500 eV (PAW, Γ point, dipole correction) then relaxed it for up to 12 steps, towards 0.12 eV/Å. Atoms tagged 0 stayed where the potentials put them, and those tagged 2 moved as one body. The undoped stacks' and crystalline oxides' values were calculated beforehand in our DFT code, with the same PAW files. A threshold shift is the vacuum step of a blank, which is the same stack with a layer of HfO₂, less this stack's. The learned potential is poor for open 4f shells, so it melted Y in place of Sm, and only the DFT relaxation tells the two apart. There Sm is trivalent, with its 4f electrons held in the core, so their levels are left out of the gap.", "check_against_measurements": "This method missed its check: for six elements, differences between mean shifts were 0.32 V off, where 0.25 was allowed and predicting no change gives 0.44. That supports a large change's direction, and not its size. The other quantities are unchecked. No measured shift was compared for Sm. No measured shift was compared for V.", "limits": "There is no silicon channel, gate metal or fixed charge, and the layer was put at the interface by hand. The potentials have no explicit long-range electrostatics. PET-MAD's energies favour large dipoles more than r²SCAN's do, so it probably exaggerates differences between layers. The slab's free faces can set its gap. The melt's height is fixed by an assumed volume for each oxide, which the added thickness mostly repeats.", "note": "This is one small glass. Its step scatters from glass to glass by 0.6 to 1.2 V, depending on the layer, so only the mean of many is a prediction. A state's shares are as our DFT code divides it among the atoms, and another division would give other shares.", "caution": "Some of these results are doubtful; see the notes after them.", "zero_of_the_shifts": "The blank only adds HfO₂ to HfO₂, which should shift nothing, yet its vacuum step lies 0.26 ± 0.05 V from that of the stack with no layer, for an unknown cause. So the zero of these shifts is unsure by about that much, and those from the blank were mostly more negative than the measured ones. This layer's mean shift is negative from the blank and positive from the stack with no layer, so the calculation doesn't show which way it moves a threshold.", "threshold_shift_of_all_cells_V": {"mean": -0.241, "standard_error": 0.066, "cells": 127, "mean_from_the_stack_with_no_layer": 0.026}, "r2SCAN": {"vacuum_step_hafnia_less_silica_eV": -2.462, "slab_gap_eV": 1.129, "highest_filled_state_shares": {"O": 0.95, "Si": 0.02, "Hf": 0.0, "V": 0.0, "Sm": 0.03}, "lowest_empty_state_shares": {"O": 0.24, "Si": 0.01, "Hf": 0.01, "V": 0.74, "Sm": 0.01}, "threshold_shift_V": 0.671, "largest_force_left_eV_per_angstrom": 0.1, "dopants": {"Sm": {"effective_coordination_number": 5.36, "oxygen_bond_angstrom": 2.326, "share_of_its_oxygens_on_Si": 0.48, "share_of_its_oxygens_on_Hf": 0.39}, "V": {"effective_coordination_number": 3.95, "oxygen_bond_angstrom": 1.72, "share_of_its_oxygens_on_Si": 0.13, "share_of_its_oxygens_on_Hf": 0.47}}, "Si_O_Si_bridges": 43, "oxygens_on_one_Si": 10, "O_O_bonds": 0}, "structure_from_the_learned_potentials": {"cell_angstrom": [10.5, 10.5, 30.0], "elements": "O O Si O Si O Si O O O O Si O Si O O Si O O O O O O Si O O O O Si O O O Si Si Si O O Si O O Si O Si O O Si Si O O Si O Si Si O Si Si O O O O O O O O O O O Si O O Si Si Hf O O Hf O Hf Hf O O O O O O Hf O Hf O O O O O Hf Hf O Hf Hf O O Hf Hf O O Hf Hf Hf O O Hf O Hf O O O O O O Hf Hf O O O Hf O Hf O O O O O O O O O O O O Hf O O O Hf Hf O V O O O O Sm O Sm O O O Sm V O V V O O O O O Sm O", "tags": "111000110001001010101111110011110111101001001100010100001011100110110101222222112212222211212222122111211211212111222212121211211121111121121121111111111111111111111111", "positions_angstrom": [[8.171, 3.386, 10.575], [3.613, 5.535, 10.194], [0.415, 6.228, 11.062], [10.055, 2.446, 9.208], [4.059, 4.326, 6.258], [10.076, 6.903, 8.049], [3.251, 6.607, 11.374], [8.106, 0.909, 13.037], [9.13, 8.247, 6.171], [6.52, 6.773, 8.012], [8.006, 0.011, 6.103], [4.441, 9.197, 10.82], [5.602, 4.932, 6.192], [1.937, 6.441, 5.95], [0.948, 7.352, 9.999], [5.473, 0.71, 6.84], [5.487, 7.878, 13.085], [7.048, 4.171, 8.244], [5.068, 9.259, 12.342], [9.766, 10.467, 7.956], [8.954, 0.488, 10.482], [5.477, 8.298, 9.964], [4.122, 0.203, 10.296], [3.001, 1.31, 9.737], [5.331, 3.5, 9.782], [9.579, 6.664, 11.889], [3.003, 5.303, 5.412], [2.064, 6.485, 7.575], [9.14, 0.156, 12.078], [5.89, 0.837, 14.704], [2.978, 2.941, 9.971], [4.499, 6.629, 12.479], [3.913, 1.186, 6.684], [8.333, 7.7, 11.664], [6.862, 4.128, 9.868], [4.396, 1.734, 17.636], [1.789, 6.121, 11.97], [9.46, 9.825, 6.466], [6.686, 5.379, 10.832], [7.665, 1.368, 8.297], [1.809, 9.397, 6.207], [8.041, 7.788, 10.065], [6.841, 5.403, 7.189], [6.835, 9.361, 8.216], [8.842, 9.086, 12.243], [9.82, 3.398, 10.491], [6.793, 7.977, 9.071], [0.389, 10.054, 5.682], [3.007, 0.001, 5.975], [3.789, 4.957, 15.592], [3.948, 2.685, 5.966], [3.88, 4.152, 9.361], [1.074, 7.456, 8.41], [0.328, 6.162, 5.645], [9.141, 1.09, 8.972], [9.542, 6.713, 6.523], [0.145, 2.775, 11.737], [3.537, 4.511, 7.738], [4.667, 4.47, 14.358], [6.443, 2.869, 13.363], [10.47, 4.876, 10.284], [3.166, 1.264, 8.13], [1.465, 8.93, 7.77], [8.205, 2.066, 15.421], [3.173, 8.173, 10.906], [2.218, 7.992, 5.445], [2.499, 1.833, 12.84], [7.204, 1.646, 14.19], [8.254, 5.712, 6.41], [1.643, 0.885, 10.495], [6.946, 0.243, 7.346], [1.194, 1.507, 11.972], [9.768, 8.807, 24.151], [2.765, 2.309, 22.582], [8.014, 4.713, 24.578], [8.017, 0.899, 23.062], [9.763, 2.312, 22.579], [4.516, 0.899, 23.066], [4.538, 5.12, 19.108], [8.081, 1.167, 20.976], [2.765, 7.557, 22.566], [1.016, 9.951, 24.583], [7.969, 8.928, 20.788], [8.02, 9.956, 24.584], [9.767, 5.03, 22.763], [6.267, 8.808, 24.155], [6.265, 10.284, 22.773], [1.018, 6.145, 23.046], [2.829, 3.623, 18.655], [8.024, 3.705, 20.702], [4.513, 9.955, 24.588], [1.094, 3.669, 20.638], [9.772, 7.558, 22.563], [2.767, 3.563, 24.164], [6.266, 3.566, 24.159], [8.014, 2.27, 24.535], [2.765, 2.387, 20.456], [9.765, 3.564, 24.161], [9.768, 10.284, 22.767], [4.591, 6.387, 20.872], [4.732, 0.076, 18.963], [8.029, 5.122, 19.192], [4.518, 2.268, 24.539], [0.869, 1.15, 20.828], [6.243, 7.804, 20.399], [1.016, 0.898, 23.061], [9.756, 2.538, 20.473], [0.994, 6.448, 20.944], [1.016, 7.509, 24.521], [9.799, 7.855, 20.404], [1.017, 4.707, 24.579], [0.971, 5.152, 19.259], [1.126, 1.859, 17.482], [1.322, 9.593, 17.197], [6.266, 5.031, 22.758], [8.019, 7.515, 24.517], [6.262, 2.31, 22.579], [2.768, 5.028, 22.765], [2.77, 7.696, 20.498], [8.017, 6.148, 23.044], [6.404, 9.198, 18.728], [4.518, 4.712, 24.58], [7.928, 6.421, 20.826], [2.766, 8.806, 24.154], [9.751, 3.877, 18.899], [7.988, 10.387, 19.381], [1.012, 2.264, 24.536], [9.794, 6.404, 19.042], [9.49, 1.282, 18.785], [6.437, 1.223, 19.023], [6.268, 7.561, 22.565], [1.214, 8.915, 20.166], [7.742, 5.575, 14.518], [2.495, 5.81, 15.064], [3.111, 3.476, 15.991], [6.279, 4.017, 18.916], [4.52, 7.514, 24.517], [10.175, 6.642, 15.411], [6.243, 2.629, 20.469], [2.766, 10.282, 22.77], [4.425, 3.684, 20.604], [4.575, 1.164, 20.87], [4.517, 6.147, 23.044], [0.755, 0.065, 18.858], [6.168, 6.536, 18.806], [2.739, 9.773, 16.218], [0.19, 3.974, 15.015], [4.493, 5.631, 16.897], [7.728, 7.499, 16.487], [8.387, 4.902, 17.048], [5.572, 7.735, 16.79], [6.982, 7.351, 12.552], [9.62, 2.877, 16.728], [5.463, 7.765, 14.66], [4.375, 8.912, 20.243], [4.131, 9.376, 17.318], [6.331, 4.963, 12.938], [0.866, 5.381, 15.573], [2.745, 6.298, 19.046], [8.492, 6.17, 15.853], [2.848, 2.286, 17.257], [0.96, 5.054, 17.209], [0.175, 0.381, 12.572], [2.908, 0.955, 15.746], [9.611, 9.26, 18.902], [2.725, 8.789, 14.979], [4.23, 2.1, 14.142], [2.728, 0.77, 19.129]]}, "structure_after_r2SCAN": {"cell_angstrom": [10.5, 10.5, 30.0], "elements": "O O Si O Si O Si O O O O Si O Si O O Si O O O O O O Si O O O O Si O O O Si Si Si O O Si O O Si O Si O O Si Si O O Si O Si Si O Si Si O O O O O O O O O O O Si O O Si Si Hf O O Hf O Hf Hf O O O O O O Hf O Hf O O O O O Hf Hf O Hf Hf O O Hf Hf O O Hf Hf Hf O O Hf O Hf O O O O O O Hf Hf O O O Hf O Hf O O O O O O O O O O O O Hf O O O Hf Hf O V O O O O Sm O Sm O O O Sm V O V V O O O O O Sm O", "tags": "111000110001001010101111110011110111101001001100010100001011100110110101222222112212222211212222122111211211212111222212121211211121111121121121111111111111111111111111", "positions_angstrom": [[8.143, 3.416, 10.588], [3.539, 5.54, 10.146], [0.382, 6.224, 11.042], [10.055, 2.446, 9.208], [4.059, 4.326, 6.258], [10.076, 6.903, 8.049], [3.188, 6.615, 11.31], [8.02, 0.842, 12.956], [9.13, 8.247, 6.171], [6.52, 6.773, 8.012], [8.006, 0.011, 6.103], [4.396, 9.199, 10.771], [5.602, 4.932, 6.192], [1.937, 6.441, 5.95], [0.913, 7.359, 10.0], [5.473, 0.71, 6.84], [5.429, 7.866, 12.984], [7.048, 4.171, 8.244], [4.988, 9.264, 12.305], [9.766, 10.467, 7.956], [8.943, 0.469, 10.465], [5.465, 8.307, 9.952], [4.065, 0.212, 10.294], [2.956, 1.315, 9.723], [5.31, 3.544, 9.827], [9.536, 6.616, 11.878], [3.003, 5.303, 5.412], [2.064, 6.485, 7.575], [9.111, 0.115, 12.046], [5.827, 0.698, 14.639], [2.956, 2.941, 9.965], [4.458, 6.614, 12.379], [3.913, 1.186, 6.684], [8.32, 7.684, 11.637], [6.847, 4.155, 9.849], [4.201, 1.785, 17.526], [1.752, 6.121, 11.957], [9.46, 9.825, 6.466], [6.702, 5.46, 10.74], [7.665, 1.368, 8.297], [1.809, 9.397, 6.207], [8.056, 7.812, 10.045], [6.841, 5.403, 7.189], [6.835, 9.361, 8.216], [8.88, 9.042, 12.235], [9.79, 3.412, 10.473], [6.793, 7.977, 9.071], [0.389, 10.054, 5.682], [3.007, 0.001, 5.975], [3.622, 4.955, 15.52], [3.948, 2.685, 5.966], [3.852, 4.152, 9.351], [1.074, 7.456, 8.41], [0.328, 6.162, 5.645], [9.141, 1.09, 8.972], [9.542, 6.713, 6.523], [0.082, 2.78, 11.731], [3.537, 4.511, 7.738], [4.557, 4.453, 14.343], [6.32, 2.772, 13.296], [10.464, 4.872, 10.254], [3.166, 1.264, 8.13], [1.465, 8.93, 7.77], [8.062, 2.064, 15.301], [3.128, 8.177, 10.837], [2.218, 7.992, 5.445], [2.421, 1.82, 12.768], [7.094, 1.546, 14.095], [8.254, 5.712, 6.41], [1.571, 0.895, 10.439], [6.946, 0.243, 7.346], [1.116, 1.5, 11.914], [9.528, 8.847, 24.032], [2.525, 2.35, 22.463], [7.774, 4.754, 24.458], [7.777, 0.94, 22.943], [9.523, 2.352, 22.46], [4.276, 0.94, 22.946], [4.312, 5.147, 19.003], [7.847, 1.205, 20.866], [2.525, 7.598, 22.446], [0.777, 9.992, 24.464], [7.734, 8.971, 20.685], [7.78, 9.996, 24.464], [9.527, 5.07, 22.644], [6.027, 8.849, 24.036], [6.025, 10.325, 22.654], [0.778, 6.186, 22.926], [2.596, 3.658, 18.549], [7.787, 3.744, 20.598], [4.273, 9.995, 24.469], [0.864, 3.714, 20.516], [9.532, 7.598, 22.444], [2.527, 3.603, 24.044], [6.026, 3.606, 24.04], [7.774, 2.31, 24.416], [2.521, 2.435, 20.345], [9.525, 3.604, 24.042], [9.528, 10.324, 22.648], [4.349, 6.424, 20.761], [4.501, 0.123, 18.875], [7.788, 5.172, 19.09], [4.278, 2.308, 24.42], [0.64, 1.189, 20.714], [6.01, 7.849, 20.295], [0.777, 0.939, 22.942], [9.519, 2.579, 20.358], [0.765, 6.485, 20.823], [0.776, 7.55, 24.402], [9.576, 7.892, 20.285], [0.777, 4.748, 24.46], [0.738, 5.191, 19.12], [0.914, 1.874, 17.395], [1.057, 9.584, 17.093], [6.027, 5.071, 22.638], [7.779, 7.556, 24.398], [6.022, 2.351, 22.459], [2.528, 5.068, 22.646], [2.537, 7.721, 20.378], [7.777, 6.189, 22.924], [6.165, 9.239, 18.643], [4.278, 4.752, 24.46], [7.715, 6.468, 20.72], [2.526, 8.847, 24.034], [9.513, 3.937, 18.815], [7.762, 10.421, 19.277], [0.772, 2.305, 24.417], [9.578, 6.462, 18.918], [9.266, 1.322, 18.689], [6.209, 1.26, 18.926], [6.028, 7.601, 22.446], [1.0, 8.955, 20.044], [7.698, 5.715, 14.466], [2.38, 5.888, 15.012], [2.866, 3.512, 15.913], [6.05, 4.05, 18.814], [4.28, 7.555, 24.398], [10.083, 6.806, 15.392], [6.015, 2.668, 20.355], [2.526, 10.323, 22.65], [4.187, 3.714, 20.494], [4.338, 1.198, 20.761], [4.277, 6.187, 22.925], [0.521, 0.102, 18.736], [5.965, 6.562, 18.725], [2.486, 9.783, 16.141], [0.01, 4.174, 14.753], [4.307, 5.598, 16.846], [7.594, 7.668, 16.402], [8.168, 5.044, 16.978], [5.361, 7.793, 16.692], [6.939, 7.396, 12.49], [9.486, 3.002, 16.568], [5.344, 7.688, 14.546], [4.135, 8.943, 20.135], [3.864, 9.442, 17.257], [6.292, 4.934, 12.875], [0.717, 5.494, 15.439], [2.514, 6.339, 18.912], [8.387, 6.339, 15.818], [2.636, 2.31, 17.173], [0.704, 5.005, 17.064], [0.126, 0.385, 12.565], [2.671, 0.967, 15.708], [9.385, 9.3, 18.812], [2.559, 8.801, 14.899], [4.14, 2.062, 14.107], [2.505, 0.838, 19.011]]}, "notes_on_the_results": {"known_limit": "Where our DFT code holds a lanthanide's 4f shell in the core, it uses pslibrary's PAW files with an added f projector. That projector was set by agreement with VASP, so a repeat in VASP isn't wholly independent. "}, "run_times": ["melt and quench of 2 cells with the learned potential PET-MAD, 64 runs (168 atoms): 2,203 to 5,305 s each on 4 vCPUs (AMD EPYC, Intel Xeon).", "r²SCAN relaxation in our DFT code, 128 runs (168 atoms): 153 to 782 s each on 16 vCPUs (AMD EPYC, Intel Xeon).", "HSE06 single point in our DFT code, 4 runs (168 atoms): 536 to 917 s each on 16 vCPUs (AMD EPYC)."]}